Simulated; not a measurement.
{"formula": "Ba2PdPtIn4", "space_group": "Amm2", "property": "plasma frequency and Fermi velocity", "method": {"name": "r²SCAN", "program": "The DFT code and BoltzTraP2 26.3.1", "known_error": "In our tests on 28 metals, its plasma frequencies missed the measured ones by 13% in the median and were mostly too high, most of all in the magnets Fe and FeSn, at 1.7 and 2.6 times the measured."}, "notes": ["BoltzTraP2 interpolated the bands from 430 irreducible k-points. The sums over the Fermi surface are at 300 K, without spin–orbit coupling. The plasma frequency is Drude's, unscreened. All electrons are taken to have one mean free path λ, which isn't calculated. Correlations that make electrons heavier are left out."], "structure": {"cell": {"a": 8.077, "b": 4.546, "c": 11.853}, "sites": [["Ba", "2a", 0, 0, 0], ["Ba", "2b", 0.5, 0, 0.0973], ["Pd", "2a", 0, 0, 0.2722], ["Pt", "2b", 0.5, 0, 0.8229], ["In", "4c", 0.1933, 0, 0.7152], ["In", "4c", 0.3075, 0, 0.3804]], "relaxed_in": "r²SCAN", "starting_structure": "a calculated one from the Open Quantum Materials Database"}, "values": {"plasma_frequency_eV": 3.63, "rms_fermi_velocity_1e5_m_per_s": 5.79, "resistivity_times_mean_free_path_1e-16_ohm_m2": 22.9, "lowest_plasma_frequency_eV": 3.54, "highest_plasma_frequency_eV": 3.69, "resistivity_times_mean_free_path_along_best_axis_1e-16_ohm_m2": 22.4, "resistivity_times_mean_free_path_along_worst_axis_1e-16_ohm_m2": 23.2}, "ground_state": {"method": "r²SCAN", "program": "dft", "energy_above_hull_meV_per_atom": 3, "magnetic_order": "none"}, "notes_on_the_results": {"notes": ["The plasma frequency is 3.69 eV along b, 3.65 along a and 3.54 along c, with a root mean square of 3.63. On their own k-mesh, these sums have 0.41 states per eV and atom at the Fermi level.", "The resistivity times λ is 22.4 × 10⁻¹⁶ Ω m² along b, 23.1 along c and 23.2 along a, with a harmonic mean of 22.9."]}, "run_times": {"this_property": ["r²SCAN single point with band energies (8 atoms, 240 k-points, bands at 70 k-points): 34 s on 4 vCPUs (AMD EPYC).", "r²SCAN single point with band energies, 4 runs (8 atoms, 240 k-points): from 21 s (bands at 172 k-points) to 44 s (bands at 320 k-points) on 16 vCPUs (AMD EPYC), summing to 2.0 min.", "BoltzTraP2, band interpolation and Boltzmann transport, 3 runs (8 atoms, 6 bands): from 4 s (70 irreducible k-points) to 6 s (430 irreducible k-points) on 4 vCPUs (Intel Xeon), summing to 14 s.", "Together these used 36 vCPU-minutes."]}}